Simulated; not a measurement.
{"material": "amorphous SiO₂/largely crystalline HfO₂ with an oxide layer of 75% In and 25% Ge", "family": "dipole layers between amorphous silica and largely crystalline hafnia", "design": {"dopant": "Ge", "codopant": "In", "share": 75}, "added_cations_1e14_per_cm2": {"Ge": 1.81, "In": 5.44}, "method": "Learned potentials made this structure. NEP89 quenched the two films, and PET-MAD relaxed them, and then, with every mass set to 25 u, melted the middle of the stack at 5000 K, held it at 3200 K for 4.5 ps, cooled it to 1400 K in 9 ps and then to 100 K, and relaxed it. r²SCAN at 500 eV (PAW, Γ point, dipole correction) then relaxed it for up to 12 steps, towards 0.12 eV/Å. Atoms tagged 0 stayed where the potentials put them, and those tagged 2 moved as one body. The undoped stacks' and crystalline oxides' values were calculated beforehand in the DFT code, with the same PAW files. A threshold shift is the vacuum step of a blank, which is the same stack with a layer of HfO₂, less this stack's.", "check_against_measurements": "This method missed its check: for six elements, differences between mean shifts were 0.32 V off, where 0.25 was allowed and predicting no change gives 0.44. That supports a large change's direction, and not its size. The other quantities are unchecked. No measured shift was compared for Ge. No measured shift was compared for In.", "limits": "There is no silicon channel, gate metal or fixed charge, and the layer was put at the interface by hand. The potentials have no explicit long-range electrostatics. PET-MAD's energies favour large dipoles more than r²SCAN's do, so it probably exaggerates differences between layers. The slab's free faces can set its gap. The melt's height is fixed by an assumed volume for each oxide, which the added thickness mostly repeats.", "note": "This is one small glass. Its step scatters from glass to glass by 0.6 to 1.2 V, depending on the layer, so only the mean of many is a prediction. A state's shares are as the DFT code divides it among the atoms, and another division would give other shares.", "zero_of_the_shifts": "The blank only adds HfO₂ to HfO₂, which should shift nothing, yet its vacuum step lies 0.26 ± 0.05 V from that of the stack with no layer, for an unknown cause. So the zero of these shifts is unsure by about that much, and those from the blank were mostly more negative than the measured ones. This layer's mean shift is negative from the blank and positive from the stack with no layer, so the calculation doesn't show which way it moves a threshold.", "threshold_shift_of_all_cells_V": {"mean": -0.143, "standard_error": 0.076, "cells": 127, "mean_from_the_stack_with_no_layer": 0.118}, "r2SCAN": {"vacuum_step_hafnia_less_silica_eV": -1.291, "slab_gap_eV": 2.894, "highest_filled_state_shares": {"O": 0.96, "Si": 0.0, "Hf": 0.04, "Ge": 0.0, "In": 0.0}, "lowest_empty_state_shares": {"O": 0.57, "Si": 0.02, "Hf": 0.08, "Ge": 0.02, "In": 0.31}, "threshold_shift_V": -0.534, "largest_force_left_eV_per_angstrom": 0.185, "dopants": {"Ge": {"effective_coordination_number": 3.95, "oxygen_bond_angstrom": 1.744, "share_of_its_oxygens_on_Si": 0.38, "share_of_its_oxygens_on_Hf": 0.5}, "In": {"effective_coordination_number": 4.78, "oxygen_bond_angstrom": 2.124, "share_of_its_oxygens_on_Si": 0.32, "share_of_its_oxygens_on_Hf": 0.73}}, "Si_O_Si_bridges": 40, "oxygens_on_one_Si": 16, "O_O_bonds": 0}, "structure_from_the_learned_potentials": {"cell_angstrom": [10.5, 10.5, 29.0], "elements": "O Si O O O O O O Si Si O O O Si O O O Si O O Si O O O Si Si O Si Si Si Si O O O O O O Si Si O Si O Si O O O O O Si Si O O O Si O O O Si O O Si O Si O O Si Si O O O O O Hf O O O Hf O O O O O O O O O Hf O Hf O O O O O O O Hf O O O O O Hf O Hf O O O Hf O Hf Hf Hf O O O Hf O Hf Hf O O O Hf Hf O Hf O Hf O O Hf O O O Hf O Hf Hf Hf O Hf O O Ge In O O Ge In O In O In O O O O In O O O In O O", "tags": "110000110001111101010001101100011000100010010101110001001001010101101000212111222211222212122122111221111212222212121111211221222122111112122111111111111111111111111", "positions_angstrom": [[3.141, 1.883, 11.466], [0.72, 1.198, 9.297], [7.84, 9.416, 5.712], [8.157, 5.403, 7.502], [1.144, 0.239, 5.959], [3.814, 4.537, 5.7], [7.096, 8.797, 10.293], [7.171, 0.847, 9.499], [5.002, 1.686, 6.235], [2.759, 5.348, 6.662], [5.724, 2.92, 5.489], [5.306, 1.236, 12.69], [4.935, 10.43, 10.356], [5.918, 1.29, 14.184], [6.807, 4.819, 11.699], [5.631, 6.992, 12.651], [7.448, 3.324, 9.01], [8.377, 5.233, 11.415], [1.737, 1.59, 8.081], [2.518, 10.438, 13.515], [8.158, 5.497, 5.874], [0.932, 2.723, 5.761], [3.029, 6.828, 6.081], [9.021, 5.037, 9.932], [8.439, 8.394, 11.159], [9.995, 9.21, 8.765], [9.745, 8.563, 10.21], [1.536, 1.683, 11.453], [6.322, 9.556, 6.278], [4.019, 7.942, 6.697], [8.679, 4.283, 8.552], [5.123, 5.851, 10.113], [8.406, 6.846, 11.664], [1.177, 5.092, 6.561], [6.14, 9.698, 7.896], [0.122, 8.522, 5.716], [0.845, 2.093, 12.867], [4.744, 5.787, 8.559], [5.435, 4.437, 5.943], [9.903, 0.354, 8.814], [5.425, 5.637, 11.687], [5.652, 0.36, 5.618], [0.051, 3.935, 6.339], [4.124, 4.924, 12.395], [9.838, 3.474, 7.734], [5.334, 2.517, 10.326], [8.956, 8.503, 7.752], [7.662, 5.444, 17.577], [8.02, 0.716, 17.405], [6.342, 2.185, 9.096], [4.578, 7.365, 8.133], [5.369, 8.294, 5.865], [9.338, 4.465, 5.385], [2.446, 6.432, 16.2], [8.583, 6.984, 5.474], [2.973, 9.179, 6.606], [0.684, 2.53, 10.276], [1.333, 9.26, 6.563], [5.412, 1.902, 7.78], [1.325, 0.289, 10.574], [9.041, 8.372, 6.13], [5.055, 0.367, 15.208], [1.845, 1.586, 6.462], [8.62, 9.346, 12.446], [5.596, 4.886, 7.506], [4.643, 1.332, 11.218], [6.299, 9.979, 9.506], [3.397, 1.702, 6.052], [5.92, 2.864, 14.746], [3.217, 5.222, 8.245], [0.969, 8.95, 8.12], [6.674, 5.241, 5.245], [6.46, 7.746, 23.329], [0.167, 2.563, 15.465], [10.416, 6.008, 23.702], [5.618, 8.055, 18.239], [8.45, 9.657, 14.376], [9.083, 2.494, 20.094], [2.358, 9.504, 23.749], [5.163, 9.495, 23.698], [2.676, 4.249, 21.925], [10.457, 4.26, 21.739], [9.971, 4.055, 17.998], [9.147, 6.029, 19.998], [2.358, 5.998, 23.743], [7.932, 0.75, 21.938], [6.458, 0.747, 23.325], [7.604, 9.5, 23.755], [5.813, 6.43, 17.145], [10.463, 0.751, 21.742], [9.299, 9.422, 20.156], [10.408, 2.511, 23.693], [2.682, 0.749, 21.934], [1.885, 0.833, 16.861], [5.213, 7.741, 21.74], [7.935, 7.754, 21.944], [1.226, 3.06, 17.287], [3.346, 9.283, 17.567], [1.691, 7.196, 19.269], [5.206, 4.246, 21.733], [2.352, 2.503, 23.744], [1.366, 4.898, 13.302], [2.796, 0.496, 18.785], [1.199, 1.856, 19.058], [10.422, 3.755, 13.822], [10.465, 7.765, 21.749], [9.159, 4.834, 15.125], [7.929, 4.255, 21.932], [3.796, 5.998, 22.216], [7.599, 2.5, 23.744], [9.047, 6.004, 22.228], [1.208, 4.252, 23.322], [8.452, 4.238, 19.297], [5.212, 0.742, 21.738], [1.062, 9.775, 19.033], [5.161, 5.991, 23.694], [3.551, 7.794, 19.151], [6.451, 3.274, 19.492], [10.36, 7.757, 19.62], [5.211, 9.682, 16.818], [5.157, 2.499, 23.691], [10.394, 9.635, 14.885], [3.632, 6.579, 17.303], [1.214, 7.754, 23.332], [1.209, 0.753, 23.327], [7.478, 0.864, 14.118], [3.798, 9.499, 22.221], [7.604, 5.997, 23.753], [9.042, 2.504, 22.219], [7.532, 0.518, 18.958], [10.414, 9.512, 23.713], [3.793, 2.5, 22.214], [1.761, 7.836, 15.738], [2.455, 7.362, 12.583], [4.931, 0.743, 18.181], [5.942, 1.361, 19.808], [4.131, 5.974, 19.973], [6.454, 4.248, 23.321], [10.07, 0.735, 19.586], [9.051, 9.504, 22.233], [2.683, 7.752, 21.937], [4.4, 4.118, 19.285], [3.983, 2.235, 20.054], [6.171, 5.522, 15.176], [6.27, 7.068, 14.275], [0.666, 9.459, 16.909], [9.928, 7.783, 17.594], [3.659, 9.6, 20.097], [2.804, 5.797, 13.165], [1.6, 8.728, 13.801], [7.699, 2.244, 17.038], [9.763, 5.886, 16.826], [9.631, 0.472, 17.546], [4.361, 3.957, 15.579], [2.64, 3.028, 15.57], [2.829, 3.774, 18.19], [7.817, 7.776, 14.529], [5.251, 4.481, 17.413], [7.515, 3.84, 15.837], [3.362, 5.837, 14.902], [9.155, 4.275, 12.424], [5.404, 7.896, 15.609], [1.814, 1.32, 14.75], [1.291, 5.344, 16.515], [7.378, 10.035, 16.469]]}, "structure_after_r2SCAN": {"cell_angstrom": [10.5, 10.5, 29.0], "elements": "O Si O O O O O O Si Si O O O Si O O O Si O O Si O O O Si Si O Si Si Si Si O O O O O O Si Si O Si O Si O O O O O Si Si O O O Si O O O Si O O Si O Si O O Si Si O O O O O Hf O O O Hf O O O O O O O O O Hf O Hf O O O O O O O Hf O O O O O Hf O Hf O O O Hf O Hf Hf Hf O O O Hf O Hf Hf O O O Hf Hf O Hf O Hf O O Hf O O O Hf O Hf Hf Hf O Hf O O Ge In O O Ge In O In O In O O O O In O O O In O O", "tags": "110000110001111101010001101100011000100010010101110001001001010101101000212111222211222212122122111221111212222212121111211221222122111112122111111111111111111111111", "positions_angstrom": [[3.214, 1.702, 11.566], [0.753, 1.145, 9.281], [7.84, 9.416, 5.712], [8.157, 5.403, 7.502], [1.144, 0.239, 5.959], [3.814, 4.537, 5.7], [7.169, 8.752, 10.256], [7.195, 0.828, 9.487], [5.002, 1.686, 6.235], [2.759, 5.348, 6.662], [5.724, 2.92, 5.489], [5.522, 1.129, 12.621], [4.984, 10.352, 10.344], [6.139, 1.13, 14.106], [6.991, 4.68, 11.603], [5.772, 6.802, 12.574], [7.448, 3.324, 9.01], [8.54, 5.163, 11.391], [1.737, 1.59, 8.081], [2.784, 10.063, 13.428], [8.158, 5.497, 5.874], [0.932, 2.723, 5.761], [3.029, 6.828, 6.081], [9.148, 5.005, 9.897], [8.503, 8.329, 11.122], [9.995, 9.21, 8.765], [9.811, 8.506, 10.184], [1.625, 1.48, 11.41], [6.322, 9.556, 6.278], [4.019, 7.942, 6.697], [8.679, 4.283, 8.552], [5.223, 5.791, 10.078], [8.5, 6.782, 11.643], [1.177, 5.092, 6.561], [6.14, 9.698, 7.896], [0.122, 8.522, 5.716], [0.821, 1.666, 12.804], [4.744, 5.787, 8.559], [5.435, 4.437, 5.943], [9.903, 0.354, 8.814], [5.589, 5.457, 11.612], [5.652, 0.36, 5.618], [0.051, 3.935, 6.339], [4.37, 4.611, 12.282], [9.838, 3.474, 7.734], [5.335, 2.457, 10.317], [8.956, 8.503, 7.752], [7.934, 5.14, 17.471], [8.269, 0.446, 17.257], [6.356, 2.164, 9.088], [4.578, 7.365, 8.133], [5.369, 8.294, 5.865], [9.338, 4.465, 5.385], [2.702, 6.053, 16.072], [8.583, 6.984, 5.474], [2.973, 9.179, 6.606], [0.772, 2.422, 10.322], [1.333, 9.26, 6.563], [5.412, 1.902, 7.78], [1.442, 0.16, 10.442], [9.041, 8.372, 6.13], [5.296, 0.136, 15.075], [1.845, 1.586, 6.462], [8.714, 9.304, 12.379], [5.596, 4.886, 7.506], [4.73, 1.239, 11.222], [6.348, 9.941, 9.498], [3.397, 1.702, 6.052], [6.043, 2.659, 14.754], [3.217, 5.222, 8.245], [0.969, 8.95, 8.12], [6.674, 5.241, 5.245], [6.697, 7.403, 23.136], [0.228, 2.189, 15.384], [10.653, 5.664, 23.51], [5.858, 7.775, 18.049], [8.704, 9.558, 14.315], [9.304, 2.15, 19.916], [2.595, 9.161, 23.557], [5.4, 9.152, 23.506], [2.914, 3.905, 21.733], [10.694, 3.916, 21.546], [10.235, 3.719, 17.873], [9.423, 5.703, 19.82], [2.596, 5.655, 23.551], [8.169, 0.406, 21.745], [6.695, 0.404, 23.133], [7.841, 9.157, 23.563], [6.074, 6.155, 16.938], [10.7, 0.408, 21.549], [9.532, 9.085, 19.969], [10.646, 2.168, 23.5], [2.919, 0.406, 21.742], [2.107, 0.512, 16.711], [5.45, 7.398, 21.548], [8.172, 7.41, 21.752], [1.398, 2.674, 17.068], [3.552, 8.971, 17.392], [1.949, 6.893, 19.054], [5.443, 3.902, 21.54], [2.589, 2.16, 23.552], [1.6, 4.407, 13.156], [3.039, 0.218, 18.622], [1.426, 1.563, 18.894], [10.567, 3.432, 13.719], [10.702, 7.422, 21.557], [9.41, 4.527, 15.05], [8.166, 3.912, 21.74], [4.034, 5.655, 22.023], [7.837, 2.157, 23.551], [9.284, 5.66, 22.036], [1.446, 3.909, 23.13], [8.711, 3.905, 19.132], [5.449, 0.399, 21.545], [1.311, 9.476, 18.899], [5.399, 5.648, 23.502], [3.825, 7.472, 18.982], [6.662, 2.917, 19.33], [10.618, 7.438, 19.452], [5.413, 9.388, 16.628], [5.394, 2.156, 23.499], [10.692, 9.406, 14.75], [3.899, 6.257, 17.151], [1.452, 7.41, 23.14], [1.446, 0.409, 23.134], [7.724, 0.788, 14.061], [4.035, 9.156, 22.028], [7.842, 5.653, 23.561], [9.279, 2.161, 22.026], [7.786, 0.192, 18.802], [10.651, 9.168, 23.52], [4.03, 2.156, 22.022], [1.969, 7.423, 15.576], [2.599, 6.894, 12.484], [5.167, 0.425, 18.015], [6.182, 0.989, 19.64], [4.351, 5.6, 19.774], [6.692, 3.905, 23.128], [10.303, 0.402, 19.412], [9.288, 9.161, 22.04], [2.92, 7.408, 21.745], [4.71, 3.75, 19.115], [4.217, 1.899, 19.885], [6.592, 5.39, 15.042], [6.546, 6.9, 14.13], [0.982, 9.091, 16.772], [10.169, 7.487, 17.432], [3.917, 9.284, 19.91], [3.018, 5.351, 13.097], [1.87, 8.35, 13.638], [7.955, 1.99, 16.953], [10.029, 5.568, 16.723], [9.876, 0.159, 17.37], [4.377, 3.386, 15.78], [2.639, 2.674, 15.206], [3.309, 3.145, 17.751], [8.051, 7.694, 14.401], [5.582, 4.213, 17.267], [7.684, 3.605, 15.754], [3.594, 5.391, 14.817], [9.361, 4.224, 12.38], [5.584, 7.66, 15.428], [1.832, 0.874, 14.589], [1.565, 4.968, 16.475], [7.6, 9.794, 16.306]]}, "run_times": ["melt and quench of 2 cells with the learned potential PET-MAD, 64 runs (165 atoms): 2,403 to 6,592 s each on 4 vCPUs (AMD EPYC, Intel Xeon).", "r²SCAN relaxation, 128 runs (165 atoms): 144 to 1,420 s each on 16 vCPUs (AMD EPYC, Intel Xeon).", "HSE06 single point, 4 runs (165 atoms): 436 to 690 s each on 16 vCPUs (AMD EPYC, Intel Xeon)."]}